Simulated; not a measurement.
{"formula": "Sc3Co", "space_group": "Cmcm", "property": "orbital make-up of the electronic states", "method": {"name": "r²SCAN, with Löwdin's projections of the states", "program": "our DFT code", "known_error": "In our tests on 61 crystals, our DFT code and VASP agreed within 0.05 eV on a centre and 1 point on a share nine times in ten, but another choice of orbitals often changes a share by 10 to 60% of itself, and typically moves a centre by 0.1 eV, or by 0.3 for an early metal's d and 0.7 for a metal's p."}, "notes": ["Our DFT code projects the states on free atoms' orbitals, made orthogonal by Löwdin's method, and our own script averages over energy, so counts and shares are approximate.", "A shell's centre is the mean energy of the middle 80% of its filled states, over all its element's atoms, and its marks are the means around their 10% and 90% points. Its count includes its share of the bonds, so a formally empty shell has one too.", "Energies are from the Fermi level, and states are counted down to −12 eV, or −17 for Sc 3d. A shell may have gaps between its marks, so its centre is a mean and needn't be a level. Weight in a distant band can pull a mark far out, and the centre too.", "Densities of states are of both spins, and are converged to about 5%, except beside narrow peaks and in dips. Those at the Fermi level are averaged over about 0.1 eV, so beside a steep edge they take in its tail.", "The rest of the states lies in shells that aren't named, such as most elements' outer s, or in no orbital, as between the atoms. Most metals' empty p shells aren't projected on, so their neighbours' counts and shares take in part of that weight.", "The d shell of Sc is wide enough to take in part of the neighbours' states, so its weight in the filled states and at the Fermi level can be too high.", "The remaining notes are on the crystal's structure and ground state.", "r²SCAN puts the magnetic metals Cr, Fe and Co too low in energy beside many of their compounds, so one that has been made can seem unstable, most of all where that element is among its competing phases.", "r²SCAN can give a metal moments that are too large, or that the real one lacks, and can choose the wrong order."], "values": {"filled_shells": {"Sc 3d": {"electrons_per_atom": 1.9, "centre_eV": -1.27, "lower_mark_eV": -2.7, "upper_mark_eV": -0.2}, "Co 3d": {"electrons_per_atom": 7.9, "centre_eV": -1.89, "lower_mark_eV": -2.7, "upper_mark_eV": -1.0}}, "states_at_the_fermi_level_per_eV_per_atom": 0.75, "mean_states_per_eV_per_atom_in_ranges_from_the_fermi_level": {"−1.5 to 0 eV": 1.14, "−0.3 to 0 eV": 1.22, "0 to 0.3 eV": 0.79, "0 to 1.5 eV": 1.19}, "shares_at_the_fermi_level_percent": {"Sc 3d": 67, "Co 3d": 8, "the rest": 25}, "states_at_the_fermi_level_per_eV_per_atom_of_its_element": {"Sc 3d": 0.67, "Co 3d": 0.23}}, "structure": {"cell": {"a": 3.333, "b": 11.36, "c": 8.692}, "sites": [["Sc", "4c", 0, 0.0708, 0.25], ["Sc", "8f", 0, 0.3582, 0.0668], ["Co", "4c", 0, 0.7445, 0.25]], "relaxed_in": "r²SCAN", "starting_structure": "a calculated one from the Alexandria database"}, "ground_state": {"method": "r²SCAN", "program": "our DFT code", "energy_above_hull_meV_per_atom": 27, "magnetic_order": "ferrimagnetic", "kind_of_order_is_decided_in_this_method": false}, "notes_on_the_results": {"notes": ["Within 1.5 eV of the Fermi level the density of states, per eV and atom and averaged over about 0.1 eV, is highest (1.88) at −1.45 eV. It stays above half of that from −2.68 to −0.98 eV, which reaches beyond those 1.5 eV. Within 1.5 eV of the Fermi level it is lowest (0.66) at +0.10 eV.", "The remaining notes are on the crystal's structure and ground state.", "Another structure of this formula, one built by analogy with a form of Y₃Co, in space group P2_12_12_1, lies 10 meV per atom below the crystal.", "Another structure of this formula, in space group Pnma, lies 8 meV per atom below the crystal."]}, "run_times": {"this_property": ["Our DFT code, r²SCAN single point with density of states (8 atoms, 640 k-points, 9,800-point k-mesh for the density of states, spin-polarised): 14 min on 16 vCPUs (Intel Xeon)."]}}